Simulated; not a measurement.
{"formula": "SrSn2O3", "space_group": "Pcca", "property": "band gap under pressure", "method": {"name": "r²SCAN+rVV10, from cells of slightly less and more volume with the shape and atoms relaxed, at 0 K", "program": "dft", "known_error": "In our tests of r²SCAN on nine mostly stiff crystals without moments, the gap's dE/d ln V was on average 1.0 eV from the measured one and its dE/dP 7 meV per GPa, though a soft crystal's error per GPa can be many times that."}, "notes": ["Its molecules, chains or layers are only weakly bound to one another, so the modulus, and any slope per GPa, is rough.", "The slopes leave out spin–orbit coupling, which can change them.", "The remaining notes are on the crystal's structure and ground state.", "The gap in r²SCAN+rVV10 is typically 20 to 30% too narrow, by our tests."], "caution": "Some of these results are doubtful; see the notes after them.", "values": {"gap_slope_with_pressure_meV_per_GPa": -282, "gap_slope_with_log_volume_eV": 4.3, "least_direct_gap_slope_with_log_volume_eV": 4.79, "hydrostatic_bulk_modulus_GPa": 15.2}, "structure": {"cell": {"a": 5.686, "b": 9.64, "c": 9.831}, "sites": [["Sr", "4d", 0.25, 0, 0.1241], ["Sn", "8f", 0.1326, 0.2878, 0.4097], ["O", "4c", 0, 0.164, 0.25], ["O", "8f", 0.0722, 0.1637, 0.9511]], "relaxed_in": "r²SCAN+rVV10", "starting_structure": "a calculated one from the Open Quantum Materials Database"}, "ground_state": {"method": "r²SCAN+rVV10", "program": "dft", "energy_above_hull_meV_per_atom": 139, "band_gap_eV": 2.26, "band_gap_with_spin_orbit_eV": 2.25, "magnetic_order": "none"}, "notes_on_the_results": {"notes": ["With 2% less and more volume (steps of 0.02 in ln V), and the shape and atoms relaxed, the pressure changes by +0.34 and −0.27 GPa, which is a bulk modulus of 15.2 GPa. Each 1% of volume changes a by 0.04%, b by 0.76% and c by 0.20%.", "The r²SCAN+rVV10 gap changes by −84 meV when squeezed and by +88 meV when stretched, so dE/d ln V is 4.30 eV and dE/dP is −282.0 meV per GPa.", "The least direct gap changes by −96 meV when squeezed and by +95 meV when stretched, so its dE/d ln V is 4.79 eV and its dE/dP is −314.2 meV per GPa.", "In this method a strain lowers the structure's energy, so it is mechanically unstable, and these results are for it with its symmetry kept."]}, "run_times": {"this_property": ["r²SCAN+rVV10 relaxation in a fixed cell, 6 runs (24 atoms, 72 k-points): from 13 s (1 step) to 40 s (4 steps) on 16 vCPUs (AMD EPYC), summing to 2.7 min.", "r²SCAN+rVV10 single point with band energies, 3 runs (24 atoms, 16 k-points, bands at 69 k-points): 20 to 22 s each on 16 vCPUs (AMD EPYC), summing to 63 s.", "Together these used 59 vCPU-minutes."]}}